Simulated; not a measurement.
{"formula": "La4Ir2Pt", "space_group": "I-42d", "property": "optical response and colour of a metal", "method": {"name": "r²SCAN", "program": "dft", "known_error": "In our tests on 21 metals, its reflectance near 633 nm missed the measured one by 4 percentage points in the median, but by 19 to 28 in copper, TiN and AuAl₂, and in an earlier test by 38 in VN."}, "notes": ["The spectrum is that of independent particles, without local fields or spin–orbit coupling. The free electrons' damping isn't calculated, but taken as 0.1 eV. The transitions between bands are smeared by 0.1 eV, and their lifetimes, which would smooth peaks and dips, are left out.", "A reflectance is a flat surface's at normal incidence, and the colour is that of its mirror reflection in daylight. They and ε are means over polarisations. The film is free-standing and has that mean ε, and the sunlight is AM1.5G. The sphere is far smaller than the wavelength, and a value for a range is a mean over photon energy. The dip is the lowest clear local minimum from 390 to 750 nm, and its place is only rough.", "r²SCAN misplaces the f levels of La, so the transitions from or to them are unreliable.", "The lowest plasmon is taken as the first energy at which ε₁ rises through zero with an ε₂ under 2, or under 5 if that zero is sharp. The strongest peak of energy loss can lie far higher. Over 8 eV ε₁ often grazes zero, so the plasmon can be many eV wide, and another zero could have counted. Its energy hasn't been tested against measurement."], "values": {"unscreened_plasma_energy_of_free_electrons_eV": 1.62, "least_unscreened_plasma_energy_over_polarisations_eV": 1.55, "polarisation_of_plasmon_and_onset": "none, as they are those of the mean ε", "lowest_plasmon_eV": 11.2, "interband_onset_eV": null, "reflectance_percent": {"450 nm": 50, "550 nm": 42, "633 nm": 46, "650 nm": 50}, "permittivity_at_633_nm": {"ε1": 0.16, "ε2": 12}, "dip_in_reflectance": {"wavelength_nm": 590, "reflectance_percent": 39}, "interband_ε2": {"0.5 eV": 76, "0.75 eV": 50, "1 eV": 39, "1.25 eV": 35, "1.5 eV": 25, "2 eV": 12, "3 eV": 19, "5 eV": 9.0}, "colour_CIELAB": {"L*": 72, "a*": 2, "b*": -8, "C*": 8}, "sunlight_absorbed_by_an_opaque_piece_percent": 45, "daylight_through_a_10_nm_film_percent": 31, "width_of_hyperbolic_range_eV": 0.0, "absorption_of_a_small_sphere_in_water_um2_per_um3": {"400 to 700 nm": 13, "700 to 1350 nm": 5.2}, "mean_interband_ε2_from_800_to_2500_nm": 42}, "structure": {"cell": {"a": 9.099, "c": 8.951}, "sites": [["La", "16e", 0.0579, 0.1907, 0.3234], ["Ir", "8d", 0.3695, 0.25, 0.125], ["Pt", "4a", 0, 0, 0]], "relaxed_in": "r²SCAN", "starting_structure": "a calculated one from the Alexandria database"}, "ground_state": {"method": "r²SCAN", "program": "dft", "energy_above_hull_meV_per_atom": 0, "magnetic_order": "none"}, "notes_on_the_results": {"notes": ["The free electrons' plasma energy is 1.62 eV (1.7 across c and 1.5 along c). The mean ε₁ first rises through zero at 1.95 eV, but with an ε₂ of 13 that is too damped to count as a plasmon. The lowest zero that is sharp, or has little loss, is the plasmon at 11.20 eV.", "Up to 8 eV, the mean ε₂ of the transitions between bands has a local peak of 19 at 2.8 eV. It is already over 1 at 0.3 eV, the lowest energy that is looked at, so no onset is given. A clear window, in which it stays under 1 just above the plasmon, is looked for only where the plasmon lies under 5 eV.", "At 633 nm, by axis, ε is 0.75 + 12i across c and −1.0 + 13i along c. Depending on the polarisation, it reflects 44% across c and 49% along c, a contrast of 4 points by the unrounded values.", "Between 0.5 and 5 eV, a small sphere of it in water absorbs with its most prominent peak at 1.96 eV, where its cross-section for each volume is 15 μm² per μm³ and ε is 0.79 + 12i for the polarisation that absorbs most. By 5 eV that cross-section has risen further, to 59. The sphere's plasmon needs ε₁ near −3.5 and a small ε₂.", "From 1.18 eV to 1.51 eV, ε₁ is negative for one polarisation and positive for another, and that is the widest of several such stretches. But to count as hyperbolic it has to be larger in size than ε₂ in both, and no such range is 0.05 eV wide. Within that stretch it comes nearest at 1.29 eV, where ε is −5.3 + 34i across c and 4.9 + 33i along c.", "The remaining notes are on the crystal's structure and ground state.", "Spin–orbit coupling takes the ground state's density of states at the Fermi level from 0.17 to 0.22 per eV per atom."]}, "run_times": {"this_property": ["r²SCAN single point with independent-particle optics (14 atoms, 192 k-points, 326 bands, k·p interpolation between the k-points): 6.1 min on 4 vCPUs (AMD EPYC)."]}}